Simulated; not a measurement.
{"formula": "Sc3Ni7Zn2", "space_group": "R-3m", "property": "orbital make-up of the electronic states", "method": {"name": "r²SCAN, with Löwdin's projections of the states", "program": "our DFT code", "known_error": "In our tests on 61 crystals, our DFT code and VASP agreed within 0.05 eV on a centre and 1 point on a share nine times in ten, but another choice of orbitals often changes a share by 10 to 60% of itself, and typically moves a centre by 0.1 eV, or by 0.3 for an early metal's d and 0.7 for a metal's p."}, "notes": ["Our DFT code projects the states on free atoms' orbitals, made orthogonal by Löwdin's method, and our own script averages over energy, so counts and shares are approximate.", "A shell's centre is the mean energy of the middle 80% of its filled states, over all its element's atoms, and its marks are the means around their 10% and 90% points. Its count includes its share of the bonds, so a formally empty shell has one too.", "In our tests against measurement (in arXiv:1505.05245 and arXiv:2007.11150), r²SCAN put the d states of Zn and Cd 1.6 to 3.2 eV too high.", "Energies are from the Fermi level, and states are counted down to −12 eV, or −17 for Sc 3d and Zn 3d. A shell may have gaps between its marks, so its centre is a mean and needn't be a level. Weight in a distant band can pull a mark far out, and the centre too.", "Densities of states are of both spins, and are converged to about 5%, except beside narrow peaks and in dips. Those at the Fermi level are averaged over about 0.1 eV, so beside a steep edge they take in its tail.", "The rest of the states lies in shells that aren't named, such as most elements' outer s, or in no orbital, as between the atoms. Most metals' empty p shells aren't projected on, so their neighbours' counts and shares take in part of that weight.", "The d shell of Sc is wide enough to take in part of the neighbours' states, so its weight in the filled states and at the Fermi level can be too high."], "structure": {"cell": {"a": 4.907, "c": 23.165}, "sites": [["Sc", "3a", 0, 0, 0], ["Sc", "6c", 0, 0, 0.1396], ["Ni", "3b", 0, 0, 0.5], ["Ni", "18h", 0.165, 0.835, 0.2484], ["Zn", "6c", 0, 0, 0.334]], "relaxed_in": "r²SCAN", "starting_structure": "a calculated one from the Alexandria database"}, "values": {"filled_shells": {"Sc 3d": {"electrons_per_atom": 1.9, "centre_eV": -2.27, "lower_mark_eV": -4.7, "upper_mark_eV": -0.4}, "Ni 3d": {"electrons_per_atom": 8.9, "centre_eV": -2.03, "lower_mark_eV": -3.5, "upper_mark_eV": -0.7}, "Zn 3d": {"electrons_per_atom": 9.9, "centre_eV": -7.57, "lower_mark_eV": -7.8, "upper_mark_eV": -7.0}}, "states_at_the_fermi_level_per_eV_per_atom": 0.52, "mean_states_per_eV_per_atom_in_ranges_from_the_fermi_level": {"−1.5 to 0 eV": 1.39, "−0.3 to 0 eV": 0.61, "0 to 0.3 eV": 0.59, "0 to 1.5 eV": 0.86}, "shares_at_the_fermi_level_percent": {"Ni 3d": 53, "Sc 3d": 22, "the rest": 25}, "states_at_the_fermi_level_per_eV_per_atom_of_its_element": {"Sc 3d": 0.45, "Ni 3d": 0.47, "Zn 3d": 0.012}}, "ground_state": {"method": "r²SCAN", "program": "our DFT code", "energy_above_hull_meV_per_atom": 18, "magnetic_order": "none"}, "notes_on_the_results": {"notes": ["Within 1.5 eV of the Fermi level the density of states, per eV and atom and averaged over about 0.1 eV, is highest (2.58) at −1.15 eV. It stays above half of that from −2.88 to −0.83 eV, which reaches beyond those 1.5 eV. Within 1.5 eV of the Fermi level it is lowest (0.52) at −0.05 eV."]}, "run_times": {"this_property": ["Our DFT code, r²SCAN single point with density of states (12 atoms, 9×9×9 k-mesh, 16×16×16 k-mesh for the density of states): 43 s on 16 vCPUs (AMD EPYC)."]}}